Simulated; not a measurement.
{"series": "ZrO2 with 2 X on cation sites and 1 anion vacancy, in a cell of 32 formula units, as a (001) film at -2% strain", "what_changes": "the element X", "about": "These values are gathered from the members' own records, and the series may have further members that aren't given here. A pair of members is compared in the methods that have both. The methods disagree on it if two put it in opposite orders, each by more than any stated margin, and it's otherwise too close to tell if one is within that margin. Signs are counted likewise. A percentage is null where the mean size is within the margin. Agreement between methods doesn't show that they're right.", "quantities": [{"quantity": "the monoclinic (P2₁/c) phase's energy over that of the polar phase in the film's named orientation, in meV per formula unit", "methods_and_checks": ["DFT, from structures that the learned potential PET-MAD proposed. Each semilocal functional has its own relaxations, and any other method is a single point on those of r²SCAN+rVV10. A film is a bulk cell, strained from its own composition's stress-free polar phase. This phase takes its lowest orientation on that plane in r²SCAN+rVV10, while the polar one that it's set against isn't turned. The other methods mostly keep that orientation, which needn't be their lowest. The nearest checks against measurements follow, for r²SCAN+rVV10. The tetragonal phase's energy over the monoclinic's at 0 K, against the heats of that change in hot HfO2 and ZrO2: 28% too high on 2 values (mark 30%); the change is 98% off. This missed our marks. Whether the dopants with which one lab found a high remanent polarisation (Y, La, Sr, Ba, Nd, Sm and Er) favour polar over monoclinic HfO2, at 6.25%, more than those with a low one (Al, Ga, In, Mg, Co and Ni): 42 of 42 pairs go the right way. This met our marks. The order within either group wasn't tested. Which way HfO2's phases move with more Y, Sr, Ba, Mg or Ce, against experiment: 5 of 6 go the right way. This met our marks. The wrong one is Mg's."], "members": [{"member": "Al", "r²SCAN+rVV10": -17.5, "r²SCAN": -33.0, "PBEsol": -33.3, "LDA": -17.9, "HSE06": -42.1}, {"member": "Y", "r²SCAN+rVV10": -10.1, "r²SCAN": -26.0, "PBEsol": -26.4, "LDA": -11.0, "HSE06": -35.3}, {"member": "La", "r²SCAN+rVV10": -1.7, "r²SCAN": -14.2, "PBEsol": -15.2, "LDA": -2.0, "HSE06": -20.9}, {"member": "Gd", "r²SCAN+rVV10": -5.4, "r²SCAN": -22.0, "PBEsol": -22.4, "LDA": -4.6, "HSE06": -31.0}, {"member": "Ga", "r²SCAN+rVV10": -21.2, "r²SCAN": -35.7, "PBEsol": -36.4, "LDA": -21.1, "HSE06": -45.1}, {"member": "Sc", "r²SCAN+rVV10": -24.3, "r²SCAN": -38.9, "PBEsol": -39.3, "LDA": -25.6, "HSE06": -47.4}, {"member": "In", "r²SCAN+rVV10": -25.0, "PBEsol": -39.2, "LDA": -25.8, "HSE06": -47.9}, {"member": "Nd", "r²SCAN+rVV10": -4.7, "r²SCAN": -17.9, "PBEsol": -19.0, "LDA": -5.5, "HSE06": -24.8}, {"member": "Er", "r²SCAN+rVV10": -12.2, "r²SCAN": -28.0, "PBEsol": -28.1, "LDA": -13.2, "HSE06": -36.4}, {"member": "Lu", "r²SCAN+rVV10": -19.2, "r²SCAN": -33.5, "PBEsol": -34.0, "LDA": -20.5, "HSE06": -40.8}]}, {"quantity": "the tetragonal (P4₂/nmc) phase's energy over that of the polar phase in the film's named orientation, in meV per formula unit", "methods_and_checks": ["DFT, from structures that the learned potential PET-MAD proposed. Each semilocal functional has its own relaxations, and any other method is a single point on those of r²SCAN+rVV10. A film is a bulk cell, strained from its own composition's stress-free polar phase. This phase takes its lowest orientation on that plane in r²SCAN+rVV10, while the polar one that it's set against isn't turned. The other methods mostly keep that orientation, which needn't be their lowest. The nearest checks against measurements follow, for r²SCAN+rVV10. The tetragonal phase's energy over the monoclinic's at 0 K, against the heats of that change in hot HfO2 and ZrO2: 28% too high on 2 values (mark 30%); the change is 98% off. This missed our marks. Whether the dopants with which one lab found a high remanent polarisation (Y, La, Sr, Ba, Nd, Sm and Er) favour polar over monoclinic HfO2, at 6.25%, more than those with a low one (Al, Ga, In, Mg, Co and Ni): 42 of 42 pairs go the right way. This met our marks. The order within either group wasn't tested. Which way HfO2's phases move with more Y, Sr, Ba, Mg or Ce, against experiment: 5 of 6 go the right way. This met our marks. The wrong one is Mg's."], "members": [{"member": "Al", "r²SCAN+rVV10": -9.0, "r²SCAN": -4.5, "PBEsol": -8.3, "LDA": -25.7, "HSE06": -5.2}, {"member": "Y", "r²SCAN+rVV10": -14.3, "r²SCAN": -6.6, "PBEsol": -14.9, "LDA": -38.1, "HSE06": -7.3}, {"member": "La", "note": "Its own record lists a doubt. Of the Hf and Zr that could have eight bonds in the tetragonal cell, fewer keep them in r²SCAN (53%) than in r²SCAN+rVV10 (84%). So that cell has distorted there, and part of the difference between the functionals is one of structure.", "r²SCAN+rVV10": -5.1, "PBEsol": -7.3, "LDA": -23.3, "HSE06": -3.5}, {"member": "Gd", "r²SCAN+rVV10": -15.3, "r²SCAN": -7.1, "PBEsol": -15.7, "LDA": -37.6, "HSE06": -7.2}, {"member": "Ga", "r²SCAN+rVV10": -13.6, "r²SCAN": -7.6, "PBEsol": -14.0, "LDA": -33.5, "HSE06": -8.6}, {"member": "Sc", "r²SCAN+rVV10": -1.3, "r²SCAN": 6.3, "PBEsol": -2.0, "LDA": -24.3, "HSE06": 5.5}, {"member": "In", "r²SCAN+rVV10": 1.5, "r²SCAN": 8.4, "PBEsol": 1.0, "LDA": -19.2, "HSE06": 8.1}, {"member": "Nd", "r²SCAN+rVV10": -8.8, "r²SCAN": -3.0, "PBEsol": -11.8, "LDA": -33.2, "HSE06": -4.3}, {"member": "Er", "r²SCAN+rVV10": -13.9, "r²SCAN": -6.0, "PBEsol": -14.0, "LDA": -37.1, "HSE06": -7.1}, {"member": "Lu", "r²SCAN+rVV10": -9.8, "r²SCAN": -2.0, "PBEsol": -9.7, "LDA": -32.3, "HSE06": -3.8}]}, {"quantity": "the best-oriented polar phase's energy over that of the polar phase in the film's named orientation, in meV per formula unit", "methods_and_checks": ["DFT, from structures that the learned potential PET-MAD proposed. Each semilocal functional has its own relaxations, and any other method is a single point on those of r²SCAN+rVV10. A film is a bulk cell, strained from its own composition's stress-free polar phase. This phase takes its lowest orientation on that plane in r²SCAN+rVV10, while the polar one that it's set against isn't turned. The other methods mostly keep that orientation, which needn't be their lowest. The nearest checks against measurements follow, for r²SCAN+rVV10. The tetragonal phase's energy over the monoclinic's at 0 K, against the heats of that change in hot HfO2 and ZrO2: 28% too high on 2 values (mark 30%); the change is 98% off. This missed our marks. Whether the dopants with which one lab found a high remanent polarisation (Y, La, Sr, Ba, Nd, Sm and Er) favour polar over monoclinic HfO2, at 6.25%, more than those with a low one (Al, Ga, In, Mg, Co and Ni): 42 of 42 pairs go the right way. This met our marks. The order within either group wasn't tested. Which way HfO2's phases move with more Y, Sr, Ba, Mg or Ce, against experiment: 5 of 6 go the right way. This met our marks. The wrong one is Mg's."], "members": [{"member": "Al", "r²SCAN+rVV10": -18.0, "r²SCAN": -16.1, "PBEsol": -18.0, "LDA": -20.7, "HSE06": -17.0}, {"member": "Y", "r²SCAN+rVV10": -24.4, "r²SCAN": -23.3, "PBEsol": -23.6, "LDA": -25.2, "HSE06": -21.3}, {"member": "La", "r²SCAN+rVV10": -22.6, "r²SCAN": -21.4, "PBEsol": -22.0, "LDA": -23.5, "HSE06": -21.2}, {"member": "Gd", "r²SCAN+rVV10": -25.3, "r²SCAN": -24.3, "PBEsol": -24.0, "LDA": -23.8, "HSE06": -22.5}, {"member": "Ga", "r²SCAN+rVV10": -19.9, "r²SCAN": -17.7, "PBEsol": -19.7, "LDA": -22.2, "HSE06": -18.7}, {"member": "Sc", "r²SCAN+rVV10": -25.1, "r²SCAN": -23.8, "PBEsol": -24.0, "LDA": -25.9, "HSE06": -22.3}, {"member": "In", "r²SCAN+rVV10": -24.7, "r²SCAN": -23.2, "PBEsol": -23.4, "LDA": -25.3, "HSE06": -22.1}, {"member": "Nd", "r²SCAN+rVV10": -23.0, "r²SCAN": -21.8, "PBEsol": -22.4, "LDA": -23.9, "HSE06": -21.1}, {"member": "Er", "r²SCAN+rVV10": -24.6, "r²SCAN": -23.4, "PBEsol": -23.6, "LDA": -25.3, "HSE06": -22.2}, {"member": "Lu", "r²SCAN+rVV10": -24.8, "r²SCAN": -23.8, "PBEsol": -23.7, "LDA": -25.6, "HSE06": -22.6}], "agreement": {"margin": 2.0, "all methods": {"on_each_member's_sign": {"agree": 10, "disagree": 0}, "on_each_pair's_order": {"agree": 13, "disagree": 0, "too_close_to_tell": 32}}, "r²SCAN against r²SCAN+rVV10": {"on_each_member's_sign": {"agree": 10, "disagree": 0}, "on_each_pair's_order": {"agree": 20, "disagree": 0, "too_close_to_tell": 25}, "mean_difference": 1.36, "mean_absolute_difference_as_percent_of_the_mean_size": 5.9, "mean_absolute_difference_in_changes_between_members_as_percent_of_their_mean_size": 16.4}, "PBEsol against r²SCAN+rVV10": {"on_each_member's_sign": {"agree": 10, "disagree": 0}, "on_each_pair's_order": {"agree": 16, "disagree": 0, "too_close_to_tell": 29}, "mean_difference": 0.8, "mean_absolute_difference_as_percent_of_the_mean_size": 3.4, "mean_absolute_difference_in_changes_between_members_as_percent_of_their_mean_size": 19.9}, "LDA against r²SCAN+rVV10": {"on_each_member's_sign": {"agree": 10, "disagree": 0}, "on_each_pair's_order": {"agree": 15, "disagree": 0, "too_close_to_tell": 30}, "mean_difference": -0.9, "mean_absolute_difference_as_percent_of_the_mean_size": 5.2, "mean_absolute_difference_in_changes_between_members_as_percent_of_their_mean_size": 43.1}, "HSE06 against r²SCAN+rVV10": {"on_each_member's_sign": {"agree": 10, "disagree": 0}, "on_each_pair's_order": {"agree": 16, "disagree": 0, "too_close_to_tell": 29}, "mean_difference": 2.14, "mean_absolute_difference_as_percent_of_the_mean_size": 9.2, "mean_absolute_difference_in_changes_between_members_as_percent_of_their_mean_size": 33.3}}}, {"quantity": "the polar phase's gap, in eV", "methods_and_checks": ["DFT, from structures that the learned potential PET-MAD proposed. Each semilocal functional has its own relaxations, and any other method is a single point on those of r²SCAN+rVV10. A film is a bulk cell, strained from its own composition's stress-free polar phase. The gap counts a defect's level. The nearest checks against measurements follow. The HSE06 gap, against a film of Hf0.5Zr0.5O2: 6% too high on 1 value (mark 10%). This met our marks."], "members": [{"member": "Al", "r²SCAN+rVV10": 4.08, "r²SCAN": 4.1, "PBEsol": 3.61, "LDA": 3.6, "HSE06": 5.2}, {"member": "Y", "r²SCAN+rVV10": 3.75, "r²SCAN": 3.81, "PBEsol": 3.34, "LDA": 3.32, "HSE06": 4.85}, {"member": "La", "r²SCAN+rVV10": 3.93, "r²SCAN": 3.95, "PBEsol": 3.44, "LDA": 3.43, "HSE06": 5.0}, {"member": "Gd", "r²SCAN+rVV10": 4.04, "r²SCAN": 4.06, "PBEsol": 3.56, "LDA": 3.73, "HSE06": 5.14}, {"member": "Ga", "r²SCAN+rVV10": 4.12, "r²SCAN": 4.13, "PBEsol": 3.65, "LDA": 3.67, "HSE06": 5.24}, {"member": "Sc", "r²SCAN+rVV10": 3.78, "r²SCAN": 3.85, "PBEsol": 3.38, "LDA": 3.36, "HSE06": 4.91}, {"member": "In", "r²SCAN+rVV10": 3.83, "r²SCAN": 3.9, "PBEsol": 3.41, "LDA": 3.4, "HSE06": 4.95}, {"member": "Nd", "r²SCAN+rVV10": 3.81, "r²SCAN": 3.85, "PBEsol": 3.35, "LDA": 3.33, "HSE06": 4.88}, {"member": "Er", "r²SCAN+rVV10": 3.73, "r²SCAN": 3.8, "PBEsol": 3.33, "LDA": 3.33, "HSE06": 4.84}, {"member": "Lu", "r²SCAN+rVV10": 3.7, "r²SCAN": 3.78, "PBEsol": 3.31, "LDA": 3.29, "HSE06": 4.84}], "agreement": {"margin": 0.03, "all methods": {"on_each_member's_sign": {"agree": 10, "disagree": 0}, "on_each_pair's_order": {"agree": 31, "disagree": 2, "too_close_to_tell": 12}}, "r²SCAN against r²SCAN+rVV10": {"on_each_member's_sign": {"agree": 10, "disagree": 0}, "on_each_pair's_order": {"agree": 38, "disagree": 0, "too_close_to_tell": 7}, "mean_difference": 0.046, "mean_absolute_difference_as_percent_of_the_mean_size": 1.2, "mean_absolute_difference_in_changes_between_members_as_percent_of_their_mean_size": 17.2}, "PBEsol against r²SCAN+rVV10": {"on_each_member's_sign": {"agree": 10, "disagree": 0}, "on_each_pair's_order": {"agree": 35, "disagree": 0, "too_close_to_tell": 10}, "mean_difference": -0.439, "mean_absolute_difference_as_percent_of_the_mean_size": 11.3, "mean_absolute_difference_in_changes_between_members_as_percent_of_their_mean_size": 24.9}, "LDA against r²SCAN+rVV10": {"on_each_member's_sign": {"agree": 10, "disagree": 0}, "on_each_pair's_order": {"agree": 33, "disagree": 2, "too_close_to_tell": 10}, "mean_difference": -0.431, "mean_absolute_difference_as_percent_of_the_mean_size": 11.1, "mean_absolute_difference_in_changes_between_members_as_percent_of_their_mean_size": 33.3}, "HSE06 against r²SCAN+rVV10": {"on_each_member's_sign": {"agree": 10, "disagree": 0}, "on_each_pair's_order": {"agree": 38, "disagree": 0, "too_close_to_tell": 7}, "mean_difference": 1.11, "mean_absolute_difference_as_percent_of_the_mean_size": 28.6, "mean_absolute_difference_in_changes_between_members_as_percent_of_their_mean_size": 15.0}}}, {"quantity": "the barrier to uniform reversal by the tetragonal structure, in meV per formula unit", "methods_and_checks": ["DFT, from structures that the learned potential PET-MAD proposed. Each semilocal functional has its own relaxations, and any other method is a single point on those of r²SCAN+rVV10. A film is a bulk cell, strained from its own composition's stress-free polar phase. A barrier is its top over the starting state, so it leaves out the larger climb from any lower structure on the way. Barriers have no measured values. The nearest checks against measurements follow, for r²SCAN+rVV10. The steepest slope of a uniform reversal's energy against its polarisation, on the route where it's least, against the coercive fields along c of (111) HfO2 films with Ce, Y or Zr: 7.7 times as large on 5 values (mark 50%). This missed our marks. Films switch by nuclei and moving walls."], "members": [{"member": "Al", "r²SCAN+rVV10": 51.2, "r²SCAN": 48.4, "PBEsol": 46.5, "LDA": 47.9, "HSE06": 45.8}, {"member": "Y", "r²SCAN+rVV10": 32.0, "r²SCAN": 32.1, "PBEsol": 29.6, "LDA": 23.8, "HSE06": 30.0}, {"member": "La", "note": "No value, as the reversed state relaxed to a structure nearer to the tetragonal phase."}, {"member": "Gd", "r²SCAN+rVV10": 30.9, "r²SCAN": 30.4, "PBEsol": 28.7, "LDA": 20.7, "HSE06": 29.1}, {"member": "Ga", "r²SCAN+rVV10": 47.0, "r²SCAN": 44.8, "PBEsol": 43.4, "LDA": 45.2, "HSE06": 42.4}, {"member": "Sc", "r²SCAN+rVV10": 31.2, "r²SCAN": 31.7, "PBEsol": 29.2, "LDA": 23.3, "HSE06": 29.5}, {"member": "In", "r²SCAN+rVV10": 30.7, "r²SCAN": 31.1, "PBEsol": 28.9, "LDA": 23.6, "HSE06": 29.0}, {"member": "Nd", "note": "Its own record lists a doubt. In LDA, the reversed state of the route by the tetragonal structure relaxed to a structure nearer to the tetragonal phase.", "r²SCAN+rVV10": 41.1, "r²SCAN": 42.3, "PBEsol": 34.7, "HSE06": 37.2}, {"member": "Er", "r²SCAN+rVV10": 31.5, "r²SCAN": 31.8, "PBEsol": 29.5, "LDA": 23.4, "HSE06": 30.1}, {"member": "Lu", "r²SCAN+rVV10": 31.1, "r²SCAN": 31.5, "PBEsol": 29.4, "LDA": 23.4, "HSE06": 29.8}], "agreement": {"margin": 2.0, "all methods": {"on_each_member's_sign": {"agree": 9, "disagree": 0}, "on_each_pair's_order": {"agree": 21, "disagree": 0, "too_close_to_tell": 15}}, "r²SCAN against r²SCAN+rVV10": {"on_each_member's_sign": {"agree": 9, "disagree": 0}, "on_each_pair's_order": {"agree": 21, "disagree": 0, "too_close_to_tell": 15}, "mean_difference": -0.289, "mean_absolute_difference_as_percent_of_the_mean_size": 2.6, "mean_absolute_difference_in_changes_between_members_as_percent_of_their_mean_size": 17.3}, "PBEsol against r²SCAN+rVV10": {"on_each_member's_sign": {"agree": 9, "disagree": 0}, "on_each_pair's_order": {"agree": 21, "disagree": 0, "too_close_to_tell": 15}, "mean_difference": -2.98, "mean_absolute_difference_as_percent_of_the_mean_size": 8.2, "mean_absolute_difference_in_changes_between_members_as_percent_of_their_mean_size": 20.6}, "HSE06 against r²SCAN+rVV10": {"on_each_member's_sign": {"agree": 9, "disagree": 0}, "on_each_pair's_order": {"agree": 21, "disagree": 0, "too_close_to_tell": 15}, "mean_difference": -2.64, "mean_absolute_difference_as_percent_of_the_mean_size": 7.3, "mean_absolute_difference_in_changes_between_members_as_percent_of_their_mean_size": 20.3}, "LDA against r²SCAN+rVV10": {"on_each_member's_sign": {"agree": 8, "disagree": 0}, "on_each_pair's_order": {"agree": 13, "disagree": 0, "too_close_to_tell": 15}, "mean_difference": -6.79, "mean_absolute_difference_as_percent_of_the_mean_size": 19.0, "mean_absolute_difference_in_changes_between_members_as_percent_of_their_mean_size": 38.1}}}, {"quantity": "the barrier to uniform reversal across the cation planes, in meV per formula unit", "methods_and_checks": ["DFT, from structures that the learned potential PET-MAD proposed. Each semilocal functional has its own relaxations, and any other method is a single point on those of r²SCAN+rVV10. A film is a bulk cell, strained from its own composition's stress-free polar phase. A barrier is its top over the starting state, so it leaves out the larger climb from any lower structure on the way. Barriers have no measured values. The nearest checks against measurements follow, for r²SCAN+rVV10. The steepest slope of a uniform reversal's energy against its polarisation, on the route where it's least, against the coercive fields along c of (111) HfO2 films with Ce, Y or Zr: 7.7 times as large on 5 values (mark 50%). This missed our marks. Films switch by nuclei and moving walls."], "members": [{"member": "Al", "r²SCAN+rVV10": 116.4, "r²SCAN": 126.1, "PBEsol": 117.0, "LDA": 117.3, "HSE06": 143.5}, {"member": "Y", "r²SCAN+rVV10": 120.0, "r²SCAN": 130.8, "PBEsol": 120.4, "LDA": 119.7, "HSE06": 148.4}, {"member": "La", "r²SCAN+rVV10": 115.6, "r²SCAN": 122.9, "PBEsol": 118.1, "LDA": 121.6, "HSE06": 138.8}, {"member": "Gd", "note": "Its own record lists a doubt. In LDA, the reversed state of the route across the cation planes relaxed to a structure nearer to the tetragonal phase. In PBEsol the band across the cation planes settled on another way than in r²SCAN+rVV10, so its top (130.7 meV per formula unit) isn't counted as this route's barrier.", "r²SCAN+rVV10": 140.3, "r²SCAN": 149.2, "HSE06": 169.5}, {"member": "Ga", "r²SCAN+rVV10": 107.4, "r²SCAN": 118.3, "PBEsol": 109.2, "LDA": 108.8, "HSE06": 136.4}, {"member": "Sc", "note": "Its own record lists a doubt. In LDA the band across the cation planes settled on another way than in r²SCAN+rVV10, so its top (118.3 meV per formula unit) isn't counted as this route's barrier. In r²SCAN+rVV10 the band across the cation planes turns sharply at its highest image, which thus wasn't climbing when the band ended. So that barrier is only that image's height, and may be no saddle's.", "r²SCAN+rVV10": 119.1, "r²SCAN": 129.0, "PBEsol": 118.7, "HSE06": 146.2}, {"member": "In", "note": "Its own record lists a doubt. In LDA the band across the cation planes settled on another way than in r²SCAN+rVV10, so its top (126.7 meV per formula unit) isn't counted as this route's barrier.", "r²SCAN+rVV10": 132.2, "r²SCAN": 140.0, "PBEsol": 132.0, "HSE06": 156.8}, {"member": "Nd", "r²SCAN+rVV10": 116.5, "r²SCAN": 123.8, "PBEsol": 119.2, "LDA": 122.7, "HSE06": 140.7}, {"member": "Er", "r²SCAN+rVV10": 120.7, "r²SCAN": 131.3, "PBEsol": 121.6, "LDA": 121.4, "HSE06": 149.2}, {"member": "Lu", "r²SCAN+rVV10": 122.0, "r²SCAN": 132.4, "PBEsol": 122.9, "LDA": 122.8, "HSE06": 149.6}], "agreement": {"margin": 2.0, "all methods": {"on_each_member's_sign": {"agree": 10, "disagree": 0}, "on_each_pair's_order": {"agree": 28, "disagree": 3, "too_close_to_tell": 14}}, "r²SCAN against r²SCAN+rVV10": {"on_each_member's_sign": {"agree": 10, "disagree": 0}, "on_each_pair's_order": {"agree": 37, "disagree": 0, "too_close_to_tell": 8}, "mean_difference": 9.36, "mean_absolute_difference_as_percent_of_the_mean_size": 7.7, "mean_absolute_difference_in_changes_between_members_as_percent_of_their_mean_size": 16.7}, "HSE06 against r²SCAN+rVV10": {"on_each_member's_sign": {"agree": 10, "disagree": 0}, "on_each_pair's_order": {"agree": 37, "disagree": 0, "too_close_to_tell": 8}, "mean_difference": 26.9, "mean_absolute_difference_as_percent_of_the_mean_size": 22.2, "mean_absolute_difference_in_changes_between_members_as_percent_of_their_mean_size": 24.6}, "PBEsol against r²SCAN+rVV10": {"on_each_member's_sign": {"agree": 9, "disagree": 0}, "on_each_pair's_order": {"agree": 24, "disagree": 0, "too_close_to_tell": 12}, "mean_difference": 1.02, "mean_absolute_difference_as_percent_of_the_mean_size": 1.0, "mean_absolute_difference_in_changes_between_members_as_percent_of_their_mean_size": 18.1}, "LDA against r²SCAN+rVV10": {"on_each_member's_sign": {"agree": 7, "disagree": 0}, "on_each_pair's_order": {"agree": 9, "disagree": 1, "too_close_to_tell": 11}, "mean_difference": 2.24, "mean_absolute_difference_as_percent_of_the_mean_size": 2.0, "mean_absolute_difference_in_changes_between_members_as_percent_of_their_mean_size": 53.3}}}, {"quantity": "the barrier on the lowest free path found, in meV per formula unit", "methods_and_checks": ["DFT, from structures that the learned potential PET-MAD proposed. Each semilocal functional has its own relaxations, and any other method is a single point on those of r²SCAN+rVV10. A film is a bulk cell, strained from its own composition's stress-free polar phase. A barrier is its top over the starting state, so it leaves out the larger climb from any lower structure on the way. On a free path the rows of atoms needn't reverse in step, so its barrier depends on the cell's size. The main method is r²SCAN+rVV10. The other methods have only the saddle that is highest in the main one. Barriers have no measured values. The nearest checks against measurements follow, for r²SCAN+rVV10. The steepest slope of a uniform reversal's energy against its polarisation, on the route where it's least, against the coercive fields along c of (111) HfO2 films with Ce, Y or Zr: 7.7 times as large on 5 values (mark 50%). This missed our marks. Films switch by nuclei and moving walls."], "members": [{"member": "Al", "note": "Not every route had a reversed state to search towards.", "r²SCAN+rVV10": 30.6, "r²SCAN": 29.8, "PBEsol": 28.3, "LDA": 35.5, "HSE06": 32.1}, {"member": "Y", "r²SCAN+rVV10": 25.5, "r²SCAN": 26.3, "PBEsol": 23.4, "LDA": 17.3, "HSE06": 24.7}, {"member": "La", "note": "Not every route had a reversed state to search towards.", "r²SCAN+rVV10": 25.6, "r²SCAN": 30.5, "PBEsol": 28.2, "LDA": 27.4, "HSE06": 36.9}, {"member": "Gd", "r²SCAN+rVV10": 20.1, "r²SCAN": 20.2, "PBEsol": 19.5, "LDA": 19.2, "HSE06": 18.6}, {"member": "Ga", "note": "Its rows are in step at its top.", "r²SCAN+rVV10": 30.4, "r²SCAN": 28.4, "PBEsol": 29.4, "LDA": 32.6, "HSE06": 27.5}, {"member": "Sc", "note": "Its own record lists a doubt. In PET-MAD the free path passes through a structure 35 meV per formula unit below both polar states. The barrier that is given counts from the start, and the climb out of that structure is larger.", "r²SCAN+rVV10": 26.1, "r²SCAN": 25.8, "PBEsol": 24.5, "HSE06": 28.8}, {"member": "In", "r²SCAN+rVV10": 28.1, "r²SCAN": 29.1, "PBEsol": 26.2, "LDA": 19.8, "HSE06": 27.3}, {"member": "Nd", "r²SCAN+rVV10": 27.3, "r²SCAN": 32.4, "PBEsol": 29.7, "LDA": 29.7}, {"member": "Er", "r²SCAN+rVV10": 25.0, "r²SCAN": 26.0, "PBEsol": 23.2, "LDA": 16.8, "HSE06": 24.6}, {"member": "Lu", "r²SCAN+rVV10": 25.1, "r²SCAN": 26.2, "PBEsol": 23.6, "LDA": 16.8, "HSE06": 24.7}]}, {"quantity": "the polarisation that reverses by the tetragonal structure, in μC/cm²", "methods_and_checks": ["DFT, from structures that the learned potential PET-MAD proposed. Each semilocal functional has its own relaxations, and any other method is a single point on those of r²SCAN+rVV10. A film is a bulk cell, strained from its own composition's stress-free polar phase. The nearest checks against measurements follow, for r²SCAN+rVV10. The polarisation by the tetragonal route, against spontaneous ones inferred from Y-doped HfO2 films: 12% off on 3 values (mark 20%). This met our marks. That polarisation, against √3 times the remanent one of (111) HfO2 films with Ce, Y or Zr: 2.1 times as large on 5 values (mark 20%); the changes are 46% off; 2 of 2 go the right way. This missed our marks. A remanent value counts only the part of a film that is polar and switches."], "members": [{"member": "Al", "r²SCAN+rVV10": 50.0, "r²SCAN": 48.5, "PBEsol": 50.9, "LDA": 50.5}, {"member": "Y", "r²SCAN+rVV10": 53.6, "r²SCAN": 52.3, "PBEsol": 54.0, "LDA": 54.1}, {"member": "La", "note": "No value, as the reversed state relaxed to a structure nearer to the tetragonal phase."}, {"member": "Gd", "r²SCAN+rVV10": 52.3, "r²SCAN": 51.4, "PBEsol": 52.9, "LDA": 41.5}, {"member": "Ga", "r²SCAN+rVV10": 51.2, "r²SCAN": 49.9, "PBEsol": 51.9, "LDA": 51.7}, {"member": "Sc", "r²SCAN+rVV10": 55.7, "r²SCAN": 54.4, "PBEsol": 56.1, "LDA": 56.6}, {"member": "In", "r²SCAN+rVV10": 55.6, "r²SCAN": 54.3, "PBEsol": 56.0, "LDA": 56.6}, {"member": "Nd", "note": "Its own record lists a doubt. In LDA, the reversed state of the route by the tetragonal structure relaxed to a structure nearer to the tetragonal phase.", "r²SCAN+rVV10": 51.1, "r²SCAN": 50.4, "PBEsol": 50.3}, {"member": "Er", "r²SCAN+rVV10": 54.0, "r²SCAN": 52.7, "PBEsol": 54.4, "LDA": 54.4}, {"member": "Lu", "r²SCAN+rVV10": 54.7, "r²SCAN": 53.4, "PBEsol": 55.1, "LDA": 55.5}], "agreement": {"margin": 0.3, "all methods": {"on_each_member's_sign": {"agree": 9, "disagree": 0}, "on_each_pair's_order": {"agree": 30, "disagree": 4, "too_close_to_tell": 2}}, "r²SCAN against r²SCAN+rVV10": {"on_each_member's_sign": {"agree": 9, "disagree": 0}, "on_each_pair's_order": {"agree": 34, "disagree": 0, "too_close_to_tell": 2}, "mean_difference": -1.21, "mean_absolute_difference_as_percent_of_the_mean_size": 2.3, "mean_absolute_difference_in_changes_between_members_as_percent_of_their_mean_size": 9.8}, "PBEsol against r²SCAN+rVV10": {"on_each_member's_sign": {"agree": 9, "disagree": 0}, "on_each_pair's_order": {"agree": 33, "disagree": 1, "too_close_to_tell": 2}, "mean_difference": 0.378, "mean_absolute_difference_as_percent_of_the_mean_size": 1.0, "mean_absolute_difference_in_changes_between_members_as_percent_of_their_mean_size": 18.0}, "LDA against r²SCAN+rVV10": {"on_each_member's_sign": {"agree": 8, "disagree": 0}, "on_each_pair's_order": {"agree": 24, "disagree": 2, "too_close_to_tell": 2}, "mean_difference": -0.775, "mean_absolute_difference_as_percent_of_the_mean_size": 3.6, "mean_absolute_difference_in_changes_between_members_as_percent_of_their_mean_size": 123.7}}}, {"quantity": "the polarisation that reverses across the cation planes, in μC/cm²", "methods_and_checks": ["DFT, from structures that the learned potential PET-MAD proposed. Each semilocal functional has its own relaxations, and any other method is a single point on those of r²SCAN+rVV10. A film is a bulk cell, strained from its own composition's stress-free polar phase. The nearest checks against measurements follow, for r²SCAN+rVV10. The polarisation by the tetragonal route, against spontaneous ones inferred from Y-doped HfO2 films: 12% off on 3 values (mark 20%). This met our marks. That polarisation, against √3 times the remanent one of (111) HfO2 films with Ce, Y or Zr: 2.1 times as large on 5 values (mark 20%); the changes are 46% off; 2 of 2 go the right way. This missed our marks. A remanent value counts only the part of a film that is polar and switches."], "members": [{"member": "Al", "r²SCAN+rVV10": 66.4, "r²SCAN": 67.4, "PBEsol": 66.3, "LDA": 67.5}, {"member": "Y", "r²SCAN+rVV10": 65.6, "r²SCAN": 66.4, "PBEsol": 65.9, "LDA": 67.4}, {"member": "La", "r²SCAN+rVV10": 63.5, "r²SCAN": 64.7, "PBEsol": 64.7, "LDA": 65.9}, {"member": "Gd", "note": "Its own record lists a doubt. In LDA, the reversed state of the route across the cation planes relaxed to a structure nearer to the tetragonal phase.", "r²SCAN+rVV10": 68.2, "r²SCAN": 68.4, "PBEsol": 68.2}, {"member": "Ga", "r²SCAN+rVV10": 70.0, "r²SCAN": 70.7, "PBEsol": 69.8, "LDA": 72.1}, {"member": "Sc", "r²SCAN+rVV10": 65.1, "r²SCAN": 65.8, "PBEsol": 65.3, "LDA": 66.8}, {"member": "In", "r²SCAN+rVV10": 65.9, "r²SCAN": 66.6, "PBEsol": 66.0, "LDA": 67.5}, {"member": "Nd", "r²SCAN+rVV10": 64.1, "r²SCAN": 65.4, "PBEsol": 65.1, "LDA": 66.3}, {"member": "Er", "r²SCAN+rVV10": 65.5, "r²SCAN": 66.2, "PBEsol": 65.8, "LDA": 67.5}, {"member": "Lu", "r²SCAN+rVV10": 65.3, "r²SCAN": 66.0, "PBEsol": 65.5, "LDA": 67.0}], "agreement": {"margin": 0.3, "all methods": {"on_each_member's_sign": {"agree": 10, "disagree": 0}, "on_each_pair's_order": {"agree": 35, "disagree": 0, "too_close_to_tell": 10}}, "r²SCAN against r²SCAN+rVV10": {"on_each_member's_sign": {"agree": 10, "disagree": 0}, "on_each_pair's_order": {"agree": 40, "disagree": 0, "too_close_to_tell": 5}, "mean_difference": 0.8, "mean_absolute_difference_as_percent_of_the_mean_size": 1.2, "mean_absolute_difference_in_changes_between_members_as_percent_of_their_mean_size": 15.9}, "PBEsol against r²SCAN+rVV10": {"on_each_member's_sign": {"agree": 10, "disagree": 0}, "on_each_pair's_order": {"agree": 37, "disagree": 0, "too_close_to_tell": 8}, "mean_difference": 0.3, "mean_absolute_difference_as_percent_of_the_mean_size": 0.5, "mean_absolute_difference_in_changes_between_members_as_percent_of_their_mean_size": 23.4}, "LDA against r²SCAN+rVV10": {"on_each_member's_sign": {"agree": 9, "disagree": 0}, "on_each_pair's_order": {"agree": 27, "disagree": 0, "too_close_to_tell": 9}, "mean_difference": 1.84, "mean_absolute_difference_as_percent_of_the_mean_size": 2.8, "mean_absolute_difference_in_changes_between_members_as_percent_of_their_mean_size": 23.3}}}]}